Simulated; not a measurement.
{"formula": "MoRu3", "space_group": "P-6m2", "property": "dilute substitutional solute", "of": {"solute": "Sc"}, "method": {"name": "r²SCAN supercell, relaxed in a fixed cell and corrected for its strain", "program": "dft", "known_error": "In pure non-magnetic metals, plain r²SCAN missed 22 measured heats of solution by 0.13 eV on average and up to 0.5, 32 changes of volume by 0.6 Å³ and up to 3.8, with transition metals' the worst, and 18 bindings with a vacancy by 0.07 eV and up to 0.2, and all three heats at saturation were 0.3 to 0.7 eV too high; no compound was checked."}, "notes": ["One atom of Sc took the place of one of Ru or Mo in a supercell of 48 atoms that repeats every 9.5 Å, and the atoms were relaxed in the fixed cell. Each of three unlike sites was calculated.", "No site between the atoms was calculated. Each relaxation kept its starting symmetry, so a lower form with less would have been missed. Zero-point motion and the entropy of vibrations are left out.", "An element's sites are numbered in the order in which the structure lists them."], "caution": "The crystal's structure or ground state is in some doubt; see the notes after the results.", "values": {"replaces": "Ru", "site": ["Ru", "1b", 0, 0, 0.5], "heat_of_solution_from_its_element_eV": -0.66, "chemical_potential_of_the_replaced_atom_for_that_heat_from_its_element_eV": -0.04, "heat_of_solution_at_saturation_eV": 0.64, "change_of_volume_Å3_per_solute_atom": 5.0}, "structure": {"cell": {"a": 2.729, "c": 8.698}, "sites": [["Mo", "1a", 0, 0, 0], ["Ru", "1b", 0, 0, 0.5], ["Ru", "2h", "1/3", "2/3", 0.2559]], "relaxed_in": "r²SCAN", "starting_structure": "an ordered model of a disordered alloy, made by putting other elements into a structure from the Materials Project or the Crystallography Open Database and relaxing it with the learned potential PET-OMat"}, "ground_state": {"method": "r²SCAN", "program": "dft", "energy_above_hull_meV_per_atom": 108, "magnetic_order": "none"}, "notes_on_the_results": {"notes": ["Its heat of solution on Ru1 is −0.66 eV, counted from hcp Sc (space group P6_3/mmc, ferromagnetic in r²SCAN, unlike the real metal; the moments lower it by about 40 meV per atom), so dissolving it gives off heat. That is for the growth of the host that favours the solute most, with a chemical potential, counted from the element at 0 K, of −0.04 eV for Ru, in equilibrium with elemental Mo. It would be 0.04 eV on Ru2 and 0.33 eV on Mo, in the growth that favours each. At saturation the heat on Ru1 is 0.64 eV, with chemical potentials, counted from the elements at 0 K, of −1.30 eV for Sc and −0.04 eV for Ru, in equilibrium with elemental Mo and solid Sc₃MoRu₄ (structure by analogy). That heat depends on how stable solid Sc₃MoRu₄ really is, for which only a predicted structure was used. The higher that is, the less dissolves. The host lies 88 meV per atom above its competing phases, which set the chemical potentials. Its own atoms' are on average that much higher, and one element's may be several times that, which would shift the heats.", "Relaxing moves the nearest atoms: 12 Ru by 0.06 Å outwards on average. By the cell's stress and the host's bulk modulus, each atom of Sc would swell the crystal by 5.0 Å³, or 35% of a mean atom's volume. For the fixed cell's strain, 0.02 eV has been taken off its energy there. The Sc has next to no moment.", "The remaining notes are on the crystal's structure and ground state.", "The crystal lies 108 meV per atom above another structure of this formula, one from the Materials Project in space group P6_3/mmc."]}, "run_times": {"this_property": ["Choice of a supercell: 4 s on 16 vCPUs (AMD EPYC).", "r²SCAN single point, 3 runs (4 atoms, 2,592 k-points): 11 to 38 s each on 4 vCPUs, summing to 61 s.", "r²SCAN single point, 6 runs (48 atoms): from 32 s (25 k-points, spin-polarised) to 1.8 min (6×6×6 k-mesh) on 16 vCPUs (AMD EPYC), summing to 7.0 min.", "r²SCAN relaxation in a fixed cell, 6 runs (48 atoms, 25 k-points): from 32 s (5 steps) to 61 s (4 steps) on 16 vCPUs (AMD EPYC), summing to 4.2 min.", "Together these used 3.0 vCPU-hours.", "Its runs, timed or not, include those on the perfect crystal, but not any shared ones behind its elements' energies and its competing phases."]}}